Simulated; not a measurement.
{"series": "A molecule breaks one of its bonds on a bare surface (the surface: bare C54-TiSi₂(001))", "what_changes": "the etchant", "about": "These values are gathered from the members' own records, and the series may have further members that aren't given here. A pair of members is compared in the methods that have both. The methods disagree on it if two put it in opposite orders, each by more than any stated margin, and it's otherwise too close to tell if one is within that margin. Signs are counted likewise. A percentage is null where the mean size is within the margin. Agreement between methods doesn't show that they're right.", "quantities": [{"quantity": "the barrier from the lowest earlier minimum on the surface to the saddle, in eV", "methods_and_checks": ["Plane-wave PAW DFT on slabs in the DFT code, with no zero-point terms. A learned potential proposed the structures, r²SCAN+rVV10 converged them, and any other method is a single point on those. This sort of step hasn't been checked against measurements. Where 17 saddles from the same search were set against experiments, mostly for small molecules on silicon and metals, r²SCAN+rVV10's energy from the gas was off by 0.38 eV on average (70% of their mean size), and too low in 16. In a related check of 14 measured bonds of H, O, Cl and I atoms to metals, r²SCAN+rVV10 overbound by a mean 12% (28% in the four with a halogen), where RPBE erred by 5%. RPBE has no dispersion term, so can put a state that dispersion binds, as it does a large adsorbed molecule, far too high. The methods' agreement is therefore also counted without it."], "members": [{"member": "CCl₄", "note": "A path with no barrier was found."}, {"member": "CF₄", "note": "Its value was withheld."}, {"member": "CHF₃", "note": "Its value was withheld."}, {"member": "CH₃Cl", "note": "Its value was withheld."}, {"member": "CH₃F", "note": "Its value was withheld."}, {"member": "ClF₃", "note": "A path with no barrier was found."}, {"member": "Cl₂", "note": "A path with no barrier was found."}, {"member": "HBr", "note": "A path with no barrier was found."}, {"member": "HCl", "note": "Its own record lists a doubt.", "r²SCAN+rVV10": 0.01, "rev-vdW-DF2": 0.01, "RPBE": 0.01}, {"member": "HF", "note": "Its own record lists a doubt.", "r²SCAN+rVV10": 0.03, "rev-vdW-DF2": 0.02, "RPBE": 0.05}, {"member": "NF₃", "note": "No saddle was found, and the barrier is unknown."}, {"member": "SF₆", "note": "A path with no barrier was found."}, {"member": "XeF₂", "note": "A path with no barrier was found."}], "agreement": {"margin": 0.03, "all methods but RPBE": {"on_each_member's_sign": {"agree": 0, "disagree": 0, "too_close_to_tell": 2}, "on_each_pair's_order": {"agree": 0, "disagree": 0, "too_close_to_tell": 1}}, "all methods": {"on_each_member's_sign": {"agree": 0, "disagree": 0, "too_close_to_tell": 2}, "on_each_pair's_order": {"agree": 0, "disagree": 0, "too_close_to_tell": 1}}, "rev-vdW-DF2 against r²SCAN+rVV10": {"on_each_member's_sign": {"agree": 0, "disagree": 0, "too_close_to_tell": 2}, "on_each_pair's_order": {"agree": 0, "disagree": 0, "too_close_to_tell": 1}, "mean_difference": -0.005, "mean_absolute_difference_as_percent_of_the_mean_size": null, "mean_absolute_difference_in_changes_between_members_as_percent_of_their_mean_size": null}, "RPBE against r²SCAN+rVV10": {"on_each_member's_sign": {"agree": 0, "disagree": 0, "too_close_to_tell": 2}, "on_each_pair's_order": {"agree": 0, "disagree": 0, "too_close_to_tell": 1}, "mean_difference": 0.01, "mean_absolute_difference_as_percent_of_the_mean_size": null, "mean_absolute_difference_in_changes_between_members_as_percent_of_their_mean_size": null}}}, {"quantity": "the largest rise on the whole way from the reactants to the products, any desorption included, in eV", "methods_and_checks": ["Plane-wave PAW DFT on slabs in the DFT code, with no zero-point terms. A learned potential proposed the structures, r²SCAN+rVV10 converged them, and any other method is a single point on those. This sort of step hasn't been checked against measurements. Where 17 saddles from the same search were set against experiments, mostly for small molecules on silicon and metals, r²SCAN+rVV10's energy from the gas was off by 0.38 eV on average (70% of their mean size), and too low in 16. In a related check of 14 measured bonds of H, O, Cl and I atoms to metals, r²SCAN+rVV10 overbound by a mean 12% (28% in the four with a halogen), where RPBE erred by 5%. RPBE has no dispersion term, so can put a state that dispersion binds, as it does a large adsorbed molecule, far too high. The methods' agreement is therefore also counted without it."], "members": [{"member": "CCl₄", "note": "No saddle was found. Its own record lists a doubt.", "r²SCAN+rVV10": 0.0}, {"member": "CF₄", "note": "Its value was withheld."}, {"member": "CHF₃", "note": "Its value was withheld."}, {"member": "CH₃Cl", "note": "Its value was withheld."}, {"member": "CH₃F", "note": "Its value was withheld."}, {"member": "ClF₃", "note": "No saddle was found. Its own record lists a doubt.", "r²SCAN+rVV10": 0.0}, {"member": "Cl₂", "note": "No saddle was found. Its own record lists a doubt. Its path starts with one bond already parted, for which no saddle was located.", "r²SCAN+rVV10": 0.0}, {"member": "HBr", "note": "No saddle was found. Its own record lists a doubt.", "r²SCAN+rVV10": 0.0}, {"member": "HCl", "note": "Its own record lists a doubt.", "r²SCAN+rVV10": 0.01, "rev-vdW-DF2": 0.01, "RPBE": 0.01}, {"member": "HF", "note": "Its own record lists a doubt.", "r²SCAN+rVV10": 0.03, "rev-vdW-DF2": 0.02, "RPBE": 0.05}, {"member": "NF₃", "note": "No saddle was found, and the barrier is unknown."}, {"member": "SF₆", "note": "No saddle was found. Its own record lists a doubt.", "r²SCAN+rVV10": 0.0}, {"member": "XeF₂", "note": "No saddle was found. Its own record lists a doubt.", "r²SCAN+rVV10": 0.0}], "agreement": {"margin": 0.03, "all methods but RPBE": {"on_each_member's_sign": {"agree": 0, "disagree": 0, "too_close_to_tell": 2}, "on_each_pair's_order": {"agree": 0, "disagree": 0, "too_close_to_tell": 1}}, "all methods": {"on_each_member's_sign": {"agree": 0, "disagree": 0, "too_close_to_tell": 2}, "on_each_pair's_order": {"agree": 0, "disagree": 0, "too_close_to_tell": 1}}, "rev-vdW-DF2 against r²SCAN+rVV10": {"on_each_member's_sign": {"agree": 0, "disagree": 0, "too_close_to_tell": 2}, "on_each_pair's_order": {"agree": 0, "disagree": 0, "too_close_to_tell": 1}, "mean_difference": -0.005, "mean_absolute_difference_as_percent_of_the_mean_size": null, "mean_absolute_difference_in_changes_between_members_as_percent_of_their_mean_size": null}, "RPBE against r²SCAN+rVV10": {"on_each_member's_sign": {"agree": 0, "disagree": 0, "too_close_to_tell": 2}, "on_each_pair's_order": {"agree": 0, "disagree": 0, "too_close_to_tell": 1}, "mean_difference": 0.01, "mean_absolute_difference_as_percent_of_the_mean_size": null, "mean_absolute_difference_in_changes_between_members_as_percent_of_their_mean_size": null}}}, {"quantity": "the saddle's energy from the gas, in eV", "methods_and_checks": ["Plane-wave PAW DFT on slabs in the DFT code, with no zero-point terms. A learned potential proposed the structures, r²SCAN+rVV10 converged them, and any other method is a single point on those. This sort of step hasn't been checked against measurements. Where 17 saddles from the same search were set against experiments, mostly for small molecules on silicon and metals, r²SCAN+rVV10's energy from the gas was off by 0.38 eV on average (70% of their mean size), and too low in 16. In a related check of 14 measured bonds of H, O, Cl and I atoms to metals, r²SCAN+rVV10 overbound by a mean 12% (28% in the four with a halogen), where RPBE erred by 5%. RPBE has no dispersion term, so can put a state that dispersion binds, as it does a large adsorbed molecule, far too high. The methods' agreement is therefore also counted without it."], "members": [{"member": "CCl₄", "note": "A path with no barrier was found."}, {"member": "CF₄", "note": "Its value was withheld."}, {"member": "CHF₃", "note": "Its value was withheld."}, {"member": "CH₃Cl", "note": "Its value was withheld."}, {"member": "CH₃F", "note": "Its value was withheld."}, {"member": "ClF₃", "note": "A path with no barrier was found."}, {"member": "Cl₂", "note": "A path with no barrier was found."}, {"member": "HBr", "note": "A path with no barrier was found."}, {"member": "HCl", "note": "Its own record lists a doubt.", "r²SCAN+rVV10": -0.53, "rev-vdW-DF2": -0.5, "RPBE": -0.09}, {"member": "HF", "note": "Its own record lists a doubt.", "r²SCAN+rVV10": -0.7, "rev-vdW-DF2": -0.61, "RPBE": -0.27}, {"member": "NF₃", "note": "No saddle was found, and the barrier is unknown."}, {"member": "SF₆", "note": "A path with no barrier was found."}, {"member": "XeF₂", "note": "A path with no barrier was found."}], "agreement": {"margin": 0.03, "all methods but RPBE": {"on_each_member's_sign": {"agree": 2, "disagree": 0}, "on_each_pair's_order": {"agree": 1, "disagree": 0}}, "all methods": {"on_each_member's_sign": {"agree": 2, "disagree": 0}, "on_each_pair's_order": {"agree": 1, "disagree": 0}}, "rev-vdW-DF2 against r²SCAN+rVV10": {"on_each_member's_sign": {"agree": 2, "disagree": 0}, "on_each_pair's_order": {"agree": 1, "disagree": 0}, "mean_difference": 0.06, "mean_absolute_difference_as_percent_of_the_mean_size": 9.8, "mean_absolute_difference_in_changes_between_members_as_percent_of_their_mean_size": 35.3}, "RPBE against r²SCAN+rVV10": {"on_each_member's_sign": {"agree": 2, "disagree": 0}, "on_each_pair's_order": {"agree": 1, "disagree": 0}, "mean_difference": 0.435, "mean_absolute_difference_as_percent_of_the_mean_size": 70.7, "mean_absolute_difference_in_changes_between_members_as_percent_of_their_mean_size": 5.9}}}, {"quantity": "the reaction energy, in eV", "methods_and_checks": ["Plane-wave PAW DFT on slabs in the DFT code, with no zero-point terms. A learned potential proposed the structures, r²SCAN+rVV10 converged them, and any other method is a single point on those. This sort of step hasn't been checked against measurements. Where 17 saddles from the same search were set against experiments, mostly for small molecules on silicon and metals, r²SCAN+rVV10's energy from the gas was off by 0.38 eV on average (70% of their mean size), and too low in 16. In a related check of 14 measured bonds of H, O, Cl and I atoms to metals, r²SCAN+rVV10 overbound by a mean 12% (28% in the four with a halogen), where RPBE erred by 5%. RPBE has no dispersion term, so can put a state that dispersion binds, as it does a large adsorbed molecule, far too high. The methods' agreement is therefore also counted without it. A member's note names its product. In a plain one just one of the gas's bonds has parted, no halogen has taken the site of one of the surface's anions, and no two of those have bonded. A product that has reacted further can lie far lower, and so doesn't compare with plain ones."], "members": [{"member": "CCl₄", "note": "Its own record lists a doubt. Its path ends as CCl (on 2 Si and 1 Ti) + Cl (on 1 Si and 1 Ti) + 2 Cl (each on 1 Ti). That has reacted further, for -8.27 eV in r²SCAN+rVV10, and the value is to the lowest product found that hasn't. The lowest product found with no other bond of the gas parted is CCl₃ (on 1 Si and 2 Ti) + Cl (on 1 Ti).", "r²SCAN+rVV10": -4.65, "rev-vdW-DF2": -4.43, "RPBE": -3.14}, {"member": "CF₄", "note": "Its own record lists a doubt. Its path ends as CF₃ (on 1 Si and 1 Ti) + F (on 1 Ti). It's to the lowest product found, which is at another bond or site than the path. The path's own is -2.67 eV in r²SCAN+rVV10. The lowest product found with no other bond of the gas parted is another form of CF₃ (on 1 Si and 1 Ti) + F (on 1 Ti).", "r²SCAN+rVV10": -2.82, "rev-vdW-DF2": -2.7, "RPBE": -2.0}, {"member": "CHF₃", "note": "Its own record lists a doubt. Its path ends as CHF₂ (on 1 Si and 1 Ti) + F (on 1 Ti). It's to the lowest product found, which is at another bond or site than the path. The lowest product found with no other bond of the gas parted is another form of CHF₂ (on 1 Si and 1 Ti) + F (on 1 Ti).", "r²SCAN+rVV10": -2.79, "rev-vdW-DF2": -2.63, "RPBE": -1.9}, {"member": "CH₃Cl", "note": "Its own record lists a doubt. Its path ends as CH₃ (on 1 Ti) + Cl (on 1 Ti). It's to the lowest product found, which is at another bond or site than the path. The path's own is -2.61 eV in r²SCAN+rVV10. The lowest product found with no other bond of the gas parted is CH₃ (on 1 Si) + Cl (on 1 Ti).", "r²SCAN+rVV10": -2.9, "rev-vdW-DF2": -2.71, "RPBE": -1.93}, {"member": "CH₃F", "note": "Its own record lists a doubt. Its path ends as CH₃ (on 1 Si) + F (on 1 Ti).", "r²SCAN+rVV10": -3.14, "rev-vdW-DF2": -2.94, "RPBE": -2.32}, {"member": "ClF₃", "note": "Its own record lists a doubt. The value isn't for a plain product, since two of the gas's bonds have parted. A separate search gave no usable product with just one of the gas's bonds parted. Its path ends as ClF (near the surface, with no covalent bond to it) + F (on 1 Si and 1 Ti) + F (on 1 Ti). It's to the lowest product found, which is at another bond or site than the path. The path's own is -7.84 eV in r²SCAN+rVV10. The lowest product found with the same fragments as the path's end is ClF (near the surface, with no covalent bond to it) + 2 F (each on 1 Ti).", "r²SCAN+rVV10": -8.3, "rev-vdW-DF2": -7.86, "RPBE": -7.26}, {"member": "Cl₂", "note": "Its own record lists a doubt. Its path ends as 2 Cl (each on 1 Ti). It's to the lowest product found, which is at another bond or site than the path. The path's own is -5.99 eV in r²SCAN+rVV10. The lowest product found is another form of 2 Cl (each on 1 Ti).", "r²SCAN+rVV10": -6.08, "rev-vdW-DF2": -5.72, "RPBE": -5.07}, {"member": "HBr", "note": "Its own record lists a doubt. Its path ends as Br (on 1 Ti) + H (on 1 Si and 1 Ti). It's to the lowest product found, which is at another bond or site than the path. The path's own is -2.23 eV in r²SCAN+rVV10. The lowest product also has Si86–Si89 and Si88–Si90 formed, which its energy includes. The lowest product found is another form of Br (on 1 Ti) + H (on 1 Si and 1 Ti).", "r²SCAN+rVV10": -2.46, "rev-vdW-DF2": -2.33, "RPBE": -1.8}, {"member": "HCl", "note": "Its own record lists a doubt. Its path ends as Cl (on 1 Ti) + H (on 1 Si and 1 Ti). It's to the lowest product found, which is at another bond or site than the path. The path's own is -2.04 eV in r²SCAN+rVV10. The lowest product also has Si85–Si91 and Si87–Si92 formed, which its energy includes. The lowest product found is another form of Cl (on 1 Ti) + H (on 1 Si and 1 Ti).", "r²SCAN+rVV10": -2.36, "rev-vdW-DF2": -2.24, "RPBE": -1.74}, {"member": "HF", "note": "Its own record lists a doubt. Its path ends as F (on 1 Ti) + H (on 1 Si). It's to the lowest product found, which is at another bond or site than the path. The path's own is -2.19 eV in r²SCAN+rVV10. The lowest product found is F (on 1 Ti) + H (on 1 Si and 1 Ti).", "r²SCAN+rVV10": -2.3, "rev-vdW-DF2": -2.17, "RPBE": -1.78}, {"member": "NF₃", "note": "Its own record lists a doubt. Its path ends as 3 F (each on 1 Ti) + N (on 2 Si and 1 Ti). That has reacted further, for -13.35 eV in r²SCAN+rVV10, and the value is to the lowest product found that hasn't. The lowest product found with no other bond of the gas parted is F (on 1 Ti) + NF₂ (on 1 Si and 1 Ti). At another site the product's fragments didn't hold, but parted further as DFT relaxed them, for a reaction energy of -13.99 eV in r²SCAN+rVV10.", "r²SCAN+rVV10": -5.06, "rev-vdW-DF2": -4.88, "RPBE": -4.08}, {"member": "SF₆", "note": "Its own record lists a doubt. The value isn't for a plain product, since three of the gas's bonds have parted. A separate search gave no usable product with just one of the gas's bonds parted. Its path ends as 3 F (each on 1 Ti) + SF₃ (on 1 Si). It's to the lowest product found, which is at another bond or site than the path. The path's own is -6.71 eV in r²SCAN+rVV10. The lowest product also has Si84–Si96 parted, which its energy includes. The lowest product found with the same fragments as the path's end is 3 F (each on 1 Ti) + SF₃ (on 1 Ti). DFT also met a lower product, in which more of the gas's bonds have parted, for a reaction energy of -16.90 eV in r²SCAN+rVV10.", "r²SCAN+rVV10": -7.89, "rev-vdW-DF2": -8.1, "RPBE": -7.32}, {"member": "XeF₂", "note": "Its own record lists a doubt. The value isn't for a plain product, since two of the gas's bonds have parted. A separate search gave no usable product with just one of the gas's bonds parted. Its path ends as 2 F (each on 1 Ti) + Xe (resting on 1 Ti). It's to the lowest product found, which is at another bond or site than the path. The path's own is -8.53 eV in r²SCAN+rVV10. The lowest product found with the same fragments as the path's end is another form of 2 F (each on 1 Ti) + Xe (resting on 1 Ti).", "r²SCAN+rVV10": -8.59, "rev-vdW-DF2": -8.06, "RPBE": -7.37}], "agreement": {"margin": 0.03, "all methods but RPBE": {"on_each_member's_sign": {"agree": 13, "disagree": 0}, "on_each_pair's_order": {"agree": 74, "disagree": 2, "too_close_to_tell": 2}}, "all methods": {"on_each_member's_sign": {"agree": 13, "disagree": 0}, "on_each_pair's_order": {"agree": 71, "disagree": 4, "too_close_to_tell": 3}}, "rev-vdW-DF2 against r²SCAN+rVV10": {"on_each_member's_sign": {"agree": 13, "disagree": 0}, "on_each_pair's_order": {"agree": 74, "disagree": 2, "too_close_to_tell": 2}, "mean_difference": 0.198, "mean_absolute_difference_as_percent_of_the_mean_size": 5.0, "mean_absolute_difference_in_changes_between_members_as_percent_of_their_mean_size": 7.1}, "RPBE against r²SCAN+rVV10": {"on_each_member's_sign": {"agree": 13, "disagree": 0}, "on_each_pair's_order": {"agree": 72, "disagree": 3, "too_close_to_tell": 3}, "mean_difference": 0.895, "mean_absolute_difference_as_percent_of_the_mean_size": 19.6, "mean_absolute_difference_in_changes_between_members_as_percent_of_their_mean_size": 11.8}}}, {"quantity": "the adsorption energy, in eV", "methods_and_checks": ["Plane-wave PAW DFT on slabs in the DFT code, with no zero-point terms. A learned potential proposed the structures, r²SCAN+rVV10 converged them, and any other method is a single point on those. This sort of step hasn't been checked against measurements. Where 17 saddles from the same search were set against experiments, mostly for small molecules on silicon and metals, r²SCAN+rVV10's energy from the gas was off by 0.38 eV on average (70% of their mean size), and too low in 16. In a related check of 14 measured bonds of H, O, Cl and I atoms to metals, r²SCAN+rVV10 overbound by a mean 12% (28% in the four with a halogen), where RPBE erred by 5%. RPBE has no dispersion term, so can put a state that dispersion binds, as it does a large adsorbed molecule, far too high. The methods' agreement is therefore also counted without it."], "members": [{"member": "CF₄", "note": "Its own record lists a doubt.", "r²SCAN+rVV10": -0.31, "rev-vdW-DF2": -0.22, "RPBE": 0.17}, {"member": "CHF₃", "note": "Its own record lists a doubt.", "r²SCAN+rVV10": -0.49, "rev-vdW-DF2": -0.39, "RPBE": 0.04}, {"member": "CH₃Cl", "note": "Its own record lists a doubt.", "r²SCAN+rVV10": -0.8, "rev-vdW-DF2": -0.76, "RPBE": -0.19}, {"member": "CH₃F", "note": "Its own record lists a doubt.", "r²SCAN+rVV10": -0.72, "rev-vdW-DF2": -0.61, "RPBE": -0.15}, {"member": "HCl", "note": "Its own record lists a doubt.", "r²SCAN+rVV10": -0.54, "rev-vdW-DF2": -0.51, "RPBE": -0.09}, {"member": "HF", "note": "Its own record lists a doubt.", "r²SCAN+rVV10": -0.73, "rev-vdW-DF2": -0.63, "RPBE": -0.32}, {"member": "NF₃", "note": "Its own record lists a doubt.", "r²SCAN+rVV10": -0.56, "rev-vdW-DF2": -0.48, "RPBE": 0.08}], "agreement": {"margin": 0.03, "all methods but RPBE": {"on_each_member's_sign": {"agree": 7, "disagree": 0}, "on_each_pair's_order": {"agree": 19, "disagree": 0, "too_close_to_tell": 2}}, "all methods": {"on_each_member's_sign": {"agree": 4, "disagree": 3}, "on_each_pair's_order": {"agree": 17, "disagree": 2, "too_close_to_tell": 2}}, "rev-vdW-DF2 against r²SCAN+rVV10": {"on_each_member's_sign": {"agree": 7, "disagree": 0}, "on_each_pair's_order": {"agree": 19, "disagree": 0, "too_close_to_tell": 2}, "mean_difference": 0.0786, "mean_absolute_difference_as_percent_of_the_mean_size": 13.3, "mean_absolute_difference_in_changes_between_members_as_percent_of_their_mean_size": 17.8}, "RPBE against r²SCAN+rVV10": {"on_each_member's_sign": {"agree": 4, "disagree": 3}, "on_each_pair's_order": {"agree": 17, "disagree": 2, "too_close_to_tell": 2}, "mean_difference": 0.527, "mean_absolute_difference_as_percent_of_the_mean_size": 88.9, "mean_absolute_difference_in_changes_between_members_as_percent_of_their_mean_size": 51.6}}}]}